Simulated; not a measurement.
{"series": "C at the asymmetric 33.6° boundary (-2 -13 5)/(-3 -3 2) (Σ33) of Mo (bcc)", "what_changes": "the coverage", "about": "These values are gathered from the members' own records, and the series may have further members that aren't given here. A pair of members is compared in the methods that have both. The methods disagree on it if two put it in opposite orders, each by more than any stated margin, and it's otherwise too close to tell if one is within that margin. Signs are counted likewise. A percentage is null where the mean size is within the margin. Agreement between methods doesn't show that they're right.", "quantities": [{"quantity": "the added specific resistance at 300 K, in fΩ m²", "methods_and_checks": ["Plane-wave DFT, of one flat boundary in a small repeat, which r²SCAN relaxed from learned potentials' proposals. Clean, it has about 0.84 fΩ m² in r²SCAN. A resistance is from the Landauer transmission, and leaves out the perfect crystals' ballistic one. We found no usable measurement of what a known amount of an impurity adds to a boundary's resistance. On elemental metals' clean boundaries this method missed its lab check, as in earlier studies, since real polycrystals resisted up to several times as much. These energies haven't been compared with measurements."], "members": [{"member": "1.43 per nm²", "r²SCAN": 0.047, "PBEsol": 0.041, "LAK": 0.049}, {"member": "2.86 per nm²", "note": "Fewer than two of the independent searches ended on a form that r²SCAN puts within 0.03 J/m² of this one, so a lower one may well exist.", "r²SCAN": 0.175, "PBEsol": 0.163, "LAK": 0.182}, {"member": "5.73 per nm²", "note": "Fewer than two of the independent searches ended on a form that r²SCAN puts within 0.03 J/m² of this one, so a lower one may well exist.", "r²SCAN": 0.219, "PBEsol": 0.189, "LAK": 0.243}], "agreement": {"margin": 0.01, "all methods": {"on_each_member's_sign": {"agree": 3, "disagree": 0}, "on_each_pair's_order": {"agree": 3, "disagree": 0}}, "PBEsol against r²SCAN": {"on_each_member's_sign": {"agree": 3, "disagree": 0}, "on_each_pair's_order": {"agree": 3, "disagree": 0}, "mean_difference": -0.016, "mean_absolute_difference_as_percent_of_the_mean_size": 10.9, "mean_absolute_difference_in_changes_between_members_as_percent_of_their_mean_size": 14.0}, "LAK against r²SCAN": {"on_each_member's_sign": {"agree": 3, "disagree": 0}, "on_each_pair's_order": {"agree": 3, "disagree": 0}, "mean_difference": 0.011, "mean_absolute_difference_as_percent_of_the_mean_size": 7.5, "mean_absolute_difference_in_changes_between_members_as_percent_of_their_mean_size": 12.8}}}, {"quantity": "the segregation energy from the bulk, in eV for each guest, which favours the boundary if negative", "methods_and_checks": ["Plane-wave DFT, of one flat boundary in a small repeat, which r²SCAN relaxed from learned potentials' proposals. Clean, it has about 0.84 fΩ m² in r²SCAN. A resistance is from the Landauer transmission, and leaves out the perfect crystals' ballistic one. We found no usable measurement of what a known amount of an impurity adds to a boundary's resistance. On elemental metals' clean boundaries this method missed its lab check, as in earlier studies, since real polycrystals resisted up to several times as much. These energies haven't been compared with measurements."], "members": [{"member": "1.43 per nm²", "r²SCAN": -2.39, "PBEsol": -2.41, "RPBE": -2.16}, {"member": "2.86 per nm²", "note": "Fewer than two of the independent searches ended on a form that r²SCAN puts within 0.03 J/m² of this one, so a lower one may well exist.", "r²SCAN": -2.34, "PBEsol": -2.31, "RPBE": -2.13}, {"member": "5.73 per nm²", "note": "Fewer than two of the independent searches ended on a form that r²SCAN puts within 0.03 J/m² of this one, so a lower one may well exist.", "r²SCAN": -2.24, "PBEsol": -2.24, "RPBE": -2.04}], "agreement": {"margin": 0.1, "all methods": {"on_each_member's_sign": {"agree": 3, "disagree": 0}, "on_each_pair's_order": {"agree": 1, "disagree": 0, "too_close_to_tell": 2}}, "PBEsol against r²SCAN": {"on_each_member's_sign": {"agree": 3, "disagree": 0}, "on_each_pair's_order": {"agree": 1, "disagree": 0, "too_close_to_tell": 2}, "mean_difference": 0.00333, "mean_absolute_difference_as_percent_of_the_mean_size": 0.7, "mean_absolute_difference_in_changes_between_members_as_percent_of_their_mean_size": null}, "RPBE against r²SCAN": {"on_each_member's_sign": {"agree": 3, "disagree": 0}, "on_each_pair's_order": {"agree": 1, "disagree": 0, "too_close_to_tell": 2}, "mean_difference": 0.213, "mean_absolute_difference_as_percent_of_the_mean_size": 9.2, "mean_absolute_difference_in_changes_between_members_as_percent_of_their_mean_size": null}}}]}